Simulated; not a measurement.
{"formula": "ScIn3S6", "space_group": "R3", "property": "Seebeck coefficient against doping and temperature", "of": {"carriers": "holes"}, "method": {"name": "Boltzmann equation at a constant relaxation time, on r²SCAN's bands with spin–orbit coupling", "program": "The DFT code and BoltzTraP2 26.3.1", "known_error": "In our only tests with gaps over 1 eV in r²SCAN, on three oxides and TiCoSb, whose gaps reach 2.2 eV, it fell short of all 14 measured coefficients, typically by a third."}, "notes": ["BoltzTraP2 interpolated the bands from 176 k-points that symmetry leaves distinct, and misses further points near the edges by about 2 meV.", "Each mass is that of one parabolic band with as many holes and the same conductivity or Seebeck coefficient.", "The values without an axis are for grains of all orientations side by side.", "While one sign of carrier conducts, the coefficient depends on how the relaxation time changes with energy, and not on its length. The second set of values has scattering in proportion to the density of states, which in doped crystals missed measurements by more, nearly always falling short, and sometimes had the wrong sign.", "Doping only moves the Fermi level in the static crystal's bands, which is crude at 10²¹ per cm³. Phonon drag and polarons are left out, and whether the crystal can be so doped or so heated isn't calculated.", "The remaining notes are on the crystal's structure and ground state.", "The gap in r²SCAN is typically 20 to 30% too narrow, by our tests."], "caution": "Some of these results are doubtful; see the notes after them.", "structure": {"cell": {"a": 6.57, "c": 17.694}, "sites": [["Sc", "3a", 0, 0, 0], ["In", "3a", 0, 0, 0.2049], ["In", "3a", 0, 0, 0.4971], ["In", "3a", 0, 0, 0.7025], ["S", "9b", 0.0022, 0.701, 0.0978], ["S", "9b", 0.0077, 0.3085, 0.5984]], "relaxed_in": "r²SCAN", "starting_structure": "a calculated one from the Alexandria database"}, "values": {"net_doping_per_cm3": [1e+18, 1e+19, 1e+20, 1e+21], "seebeck_coefficient_microvolt_per_K": {"300 K": [646, 449, 258, 107], "600 K": [751, 553, 356, 173], "900 K": [800, 601, 404, 211]}, "seebeck_coefficient_with_scattering_by_density_of_states_microvolt_per_K": {"300 K": [556, 359, 175, 61], "600 K": [676, 478, 284, 115], "900 K": [738, 540, 343, 158]}, "seebeck_coefficient_by_axis_microvolt_per_K": {"a": {"300 K": [642, 444, 254, 106], "600 K": [749, 551, 355, 173], "900 K": [799, 601, 403, 211]}, "c": {"300 K": [655, 458, 267, 108], "600 K": [754, 556, 359, 174], "900 K": [800, 602, 404, 211]}}, "conductivity_over_relaxation_time_1e18_per_ohm_m_s": {"300 K": [0.02, 0.2, 1.9, 15], "600 K": [0.015, 0.15, 1.5, 13], "900 K": [0.012, 0.12, 1.2, 11]}, "conductivity_over_relaxation_time_by_axis_1e18_per_ohm_m_s": {"a": {"300 K": [0.02, 0.2, 1.9, 14], "600 K": [0.014, 0.14, 1.4, 13], "900 K": [0.012, 0.12, 1.1, 11]}, "c": {"300 K": [0.021, 0.2, 2.0, 16], "600 K": [0.016, 0.16, 1.6, 14], "900 K": [0.013, 0.13, 1.3, 12]}}, "fermi_level_below_the_valence_band_top_eV": {"300 K": [-0.13, -0.07, 0.0, 0.09], "600 K": [-0.32, -0.21, -0.08, 0.06], "900 K": [-0.55, -0.37, -0.19, 0.01]}, "conductivity_mass_in_electron_masses": {"300 K": [1.4, 1.4, 1.4, 1.9], "600 K": [1.9, 1.9, 1.9, 2.2], "900 K": [2.4, 2.4, 2.4, 2.6]}, "seebeck_mass_in_electron_masses": {"300 K": [3.3, 3.3, 3.4, 3.9], "600 K": [3.7, 3.7, 3.7, 3.8], "900 K": [3.6, 3.6, 3.6, 3.5]}, "highest_power_factor_over_relaxation_time_1e10_W_per_m_K2_s": {"300 K": 17, "600 K": 39, "900 K": 49}, "doping_at_that_power_factor_per_cm3": {"300 K": 5e+20, "600 K": 1e+21, "900 K": 1e+21}, "seebeck_coefficient_at_that_power_factor_microvolt_per_K": {"300 K": 142, "600 K": 173, "900 K": 211}, "gap_of_these_bands_eV": 1.88}, "ground_state": {"method": "r²SCAN", "program": "dft", "energy_above_hull_meV_per_atom": 38, "magnetic_order": "none"}, "notes_on_the_results": {"notes": ["The bands have a gap of 1.88 eV, against a gap of 1.89 eV without spin–orbit coupling.", "Within 0.3 eV of their top, the valence bands have maxima at a point near k = (0.17, 0.14, 0.03) (6 valleys, in one spin–orbit branch), at a point near k = (0.15, 0.15, 0) (6 valleys, in one spin–orbit branch, 0.02 eV lower), at Γ (one valley, 0.13 eV lower), at the zone-boundary point k = (0, 0, 1.5) (one valley, in one spin–orbit branch, 0.17 eV lower) and further off at other points. Here k is in the reciprocal axes of the conventional cell. Valleys with a barrier of under 15 meV between them count as one. Where the coupling parts the spins, a valley that is named for a point may lie beside it.", "The highest power factor is sought among the dopings of 10¹⁷ to 10²¹ per cm³ that give the coefficient the carriers' own sign, and leave the Fermi level within 0.5 eV of the gap. At 600 and 900 K it is still rising at one of those limits."]}, "run_times": {"this_property": ["r²SCAN+SOC single point with band energies, 3 runs (10 atoms, 50 k-points): from 11 s (bands at 27 k-points) to 39 s (bands at 149 k-points) on 16 vCPUs (AMD EPYC), summing to 63 s.", "BoltzTraP2, band interpolation and Boltzmann transport (10 atoms, 20 bands, 176 irreducible k-points): 7 s on 4 vCPUs (AMD EPYC).", "BoltzTraP2, band interpolation and search for valleys (10 atoms, 20 bands, 176 irreducible k-points): 5 s on 4 vCPUs (AMD EPYC).", "Together these used 18 vCPU-minutes."]}}